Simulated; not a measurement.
{"formula": "Sr2FeO3Br", "space_group": "P4/nmm", "property": "core-level binding energy in X-ray photoemission", "of": {"line": "O 1s"}, "method": {"name": "r²SCAN+U (U = 2.5 eV on Fe) without the valence electrons' spin–orbit coupling, with a core electron taken out of one atom in a supercell of 112 atoms, and the valence electrons relaxed (ΔSCF)", "program": "dft", "known_error": "We have set no line with a U against a measurement. Without one, r²SCAN's own energies in crystals with a gap were usually too high, by up to 1.3 eV for a 1s line and 3.8 for others."}, "notes": ["The spins were started in the crystal's antiferromagnetic order.", "Counted from the valence band's top, an energy tells as much of that top as of the atom's charge, and a spectrum that is counted from the Fermi level would lie higher.", "The sites of O are numbered as the structure lists them, and a value without a site is the mean over its atoms.", "The energies are the calculation's own, with no measured line to set their scale. In the supercell, the DFT code's search for a lower state of the electrons was off. Satellites, vibrations and surfaces are left out.", "The remaining notes are on the crystal's structure and ground state.", "In our tests on oxides, the gap in r²SCAN with a U missed measured ones by 0.5 eV on average, and was about as often too wide as too narrow.", "r²SCAN+U+rVV10 can choose the wrong magnetic order, or give one to a crystal that really has none."], "values": {"binding_energy_from_the_valence_band_top_eV": 528.04, "binding_energy_from_the_valence_band_top_by_site_eV": {"O1": 527.94, "O2": 528.09}, "counted_from": "the valence band's top"}, "structure": {"origin_choice": 2, "cell": {"a": 3.929, "c": 15.15}, "sites": [["Sr", "2c", 0.25, 0.25, 0.0905], ["Sr", "2c", 0.25, 0.25, 0.3234], ["Fe", "2c", 0.25, 0.25, 0.8048], ["O", "2c", 0.25, 0.25, 0.9299], ["O", "4f", 0.75, 0.25, 0.2168], ["Br", "2c", 0.25, 0.25, 0.5848]], "relaxed_in": "r²SCAN+U+rVV10 (U = 2.5 eV on Fe)", "starting_structure": "a measured one from the Crystallography Open Database"}, "ground_state": {"method": "r²SCAN+U+rVV10", "program": "dft", "energy_above_hull_meV_per_atom": 0, "magnetic_order": "antiferromagnetic"}, "notes_on_the_results": {"notes": ["The same calculation in plain r²SCAN gives a mean of 528.41 eV.", "The hole leaves the supercell charged. The DFT code adds 0.33 eV for its periodic images, with the electrons' permittivity of 4.3 to 5.0 that it gives in PBEsol+U."]}, "run_times": {"this_property": ["r²SCAN+U single point (28 atoms, 16 k-points, spin-polarised): 23 s on 4 vCPUs (AMD EPYC).", "PBEsol+U DFPT permittivity and Born charges with their ground state (28 atoms, 36 k-points, further k-points of its own for the field's response, spin-polarised): 82 s on 16 vCPUs (AMD EPYC).", "pydefect, image-charge correction: 2 s on 4 vCPUs (Intel Xeon).", "r²SCAN+U ΔSCF core-level binding energy from a ground state and a core-hole run, 2 runs (112 atoms, 4 k-points, spin-polarised): 6.0 to 6.1 min each on 16 vCPUs (AMD EPYC).", "r²SCAN+U+rVV10 single point (28 atoms, 16 k-points, spin-polarised): 24 s on 4 vCPUs (AMD EPYC).", "r²SCAN single point (28 atoms, 16 k-points, spin-polarised): 20 s on 4 vCPUs (AMD EPYC).", "r²SCAN ΔSCF core-level binding energy from a ground state and a core-hole run, 2 runs (112 atoms, 4 k-points, spin-polarised): 5.5 min each on 16 vCPUs (AMD EPYC).", "Together these used 6.6 vCPU-hours."]}}